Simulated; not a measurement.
{"formula": "MgNH", "space_group": "P6/m", "property": "point defect", "of": {"defect": "Si on N's site", "site": ["N", "6k", 0.0756, 0.3459, 0.5]}, "method": {"name": "r²SCAN supercell at one k-point, searched from several starting structures in PBEsol, relaxed in VASP, given its energies by single points in our DFT code, corrected for its size, and set against HSE06's band edges", "program": "VASP 6.6.1 for the supercells' structures, with our DFT code for their energies, our DFT code for the band edges and the permittivity, and pydefect 0.10.1 for the correction", "known_error": "Twenty-four acceptors' levels were 0.26 eV from measured ones on average, and mostly too deep; formation energies were 0.5 eV off for Schottky and Frenkel pairs, nearly all in halides, and a like calculation of neutral oxygen vacancies was 0.8 eV off. All those tests but the oxygen vacancies' had VASP's energies for the supercells, and not our DFT code's. The cells weren't relaxed again in our DFT code, which would usually change the energies only slightly. A capture's relaxation and emission peak are more sensitive to that."}, "notes": ["Charges from +3 to −1 were calculated, in a supercell of 108 atoms whose images lie 11.0 Å apart. There, at one mean-value k-point, away from Γ, VASP relaxed 20 defect structures with PBEsol, and then, with r²SCAN, the best at each charge that the defect held. A relaxation stops, often at its first step in the second functional, once it is predicted to gain under 4 meV more in the first or 8 meV in the second, and that gain is counted. One that runs out of steps may have up to 50 meV left. The size correction (after Kumagai and Oba) uses a static permittivity of 5.3 to 7.4 by axis.", "The remaining notes are on the crystal's structure and ground state.", "A real form can lie above another if it is made at high pressure or temperature. DFT can also misrank two forms, as r²SCAN puts rutile above anatase, and hcp Co above bcc.", "The gap in r²SCAN is typically 20 to 30% too narrow, by our tests."], "caution": "Some of these results are doubtful; see the notes after them.", "structure": {"cell": {"a": 11.551, "c": 3.683}, "sites": [["Mg", "6j", 0.0709, 0.4269, 0], ["Mg", "6k", 0.1342, 0.7181, 0.5], ["N", "6j", 0.1376, 0.632, 0], ["N", "6k", 0.0756, 0.3459, 0.5], ["H", "6j", 0.2377, 0.6649, 0], ["H", "6k", 0.0571, 0.2493, 0.5]], "relaxed_in": "r²SCAN", "starting_structure": "a measured one from the Crystallography Open Database"}, "values": {"host_band_gap_eV": 3.51, "stable_charges": [3, 1, 0, -1], "further_charges_may_be_stable": true, "transition_levels": [{"charges": "+3/+1", "above_valence_band_eV": null, "below_conduction_band_eV": null}, {"charges": "+1/0", "above_valence_band_eV": null, "below_conduction_band_eV": null}, {"charges": "0/-1", "above_valence_band_eV": 2.85, "below_conduction_band_eV": 0.66}], "formation_energy_with_fermi_level_at_valence_band_top_eV": {"+3": null, "+2": null, "+1": null, "0": 5.86, "-1": 8.71}, "formation_energy_with_fermi_level_in_mid_gap_eV": null, "growth_for_these_energies": {"chemical_potentials_from_elements_at_0_K_eV": {"Si": -2.57, "N": -1.03}, "in_equilibrium_with": ["N₂ gas at 1000 K and 1 bar", "solid Mg₃N₂ from the Materials Project", "solid MgSiN₂ from the Materials Project"]}, "unpaired_electrons": {"+3": null, "+1": null, "0": 1, "-1": 0}, "capture_of_a_carrier": {"charge_before": -1, "captures": "hole", "zero_phonon_line_eV": 2.85, "relaxation_energy_eV": 0.85, "mean_phonon_energy_meV": 67, "huang_rhys_factor": null, "classical_barrier_to_nonradiative_capture_eV": null, "emission_peak_if_radiative_eV": 2.0, "emission_width_at_300_K_eV": 0.61}}, "ground_state": {"method": "r²SCAN", "program": "our DFT code", "energy_above_hull_meV_per_atom": 6, "magnetic_order": "none"}, "notes_on_the_results": {"notes": ["Aligned by the mean electrostatic potential, HSE06's valence-band top lies 0.62 eV below r²SCAN's, and its conduction-band bottom 0.13 eV above r²SCAN's, whose gap is 2.76 eV with the supercell's settings. Unless it is said below, a deep level stays put while those edges move, so its depth changes by that edge's shift.", "The formation energies and levels are from single points in our DFT code with r²SCAN, at the same k-point, on the structures that VASP relaxed: the perfect cell's and the defect's at charges of +3, +2, +1, 0 and −1. The elements' energies are our DFT code's too, as the chemical potentials are. The structures, the spins, the orbitals that decide which states count and the relaxation that follows a capture are VASP's. So are r²SCAN's own gap and band edges above, and the energy by which the perfect crystal traps a carrier, which therefore compares only roughly with the energies here.", "A charge between +3 and +1 may be stable too.", "At a charge of −1, it has 1 H at 1.54 Å, where N had 1 H at 1.03 Å, and lies 1.1 Å off the site, and one H atom has moved 1.4 Å off its site. At a charge of 0, with one unpaired electron and 55% of the atoms' spin on one Si, it has 1 H at 1.54 Å, where N had 1 H at 1.03 Å, and lies 1.2 Å off the site, and one H atom has moved 1.4 Å off its site. At a charge of +1, it has 1 H at 1.51 Å, where N had 1 H at 1.03 Å, and lies 0.7 Å off the site, and 3 H atoms have moved 1.0 to 1.3 Å off their sites. At a charge of +3, it has 1 H at 1.52 Å and 1 N at 1.84 Å, where N had 1 H at 1.03 Å, and lies 1.8 Å off the site, and one Mg atom has moved 2.3 Å away from the defect's site.", "By these energies the crystal can't form from H₂ and N₂ at 1000 K and 1 bar (−0.71 eV for H and −1.03 eV for N), so the growth that needs the least of those gases is taken, whether or not it is the best.", "At a charge of −1 the defect can capture a hole from the valence-band top, which frees 2.85 eV. The atoms then move, by 1.9 amu^½ Å in mass-weighted distance, and give 0.85 eV to phonons, so the emission peaks at 2.00 eV. Of that relaxation, 0.33 eV is the correction for the cell's size, mostly for the ions' polarisation beyond it. The motion and its forces are only those within the cell. By the forces that set off that motion, the phonons' mean energy is 67 meV. That makes the band 0.56 eV wide at half its height in the cold, and 0.61 eV at 300 K. The classical barrier to capture and the Huang–Rhys factor are too sensitive to the small forces that were left on the initial structure to be given. Any error in HSE06's gap passes into these energies. Stiff modes rule the phonons' mean energy, so a Huang–Rhys factor made from it would be a lower bound. The hole is taken from its band's edge, though by this method it first traps itself in this crystal, by 0.41 eV, which would lower the zero-phonon line by as much. In our tests in GaN, this method's emission peaks were 0.15 to 0.9 eV too low.", "It didn't settle on every site, so a lower one may have been missed.", "The supercell's shape and volume were held, and the strain around this Si reaches its images, so the formation energies may be too high or too low.", "The size correction reaches 2.1 eV, so the energy at a charge of +3 is less sure. No charge more positive than +3 was calculated, though it may reach one, so a level may be missing, and the formation energy too high. Only the nearest neighbours are listed, so longer bonds may be left out. HSE06 often makes so wide a gap too narrow, by a few tenths of an eV or, in the widest, by over 2 eV, so levels may lie further from one edge or both than is given, and one just inside the true gap may be missed. The edges' error also passes into the formation energies of charged states, and of those with a shallow or localised carrier.", "At one or more charges, the potentials at the distant atoms, on which the correction for the supercell's size is aligned, disagree among themselves. So that correction is unusually uncertain there, and the values that it's likeliest to spoil aren't given.", "With two or more holes, this defect may have a lower structure than the search found, since the atoms around it can then bond or move in more ways than were tried. So the values that this is likeliest to change aren't given, and the others are for the structures that were found.", "The remaining notes are on the crystal's structure and ground state.", "The crystal lies 6 meV per atom above another structure of this formula, one from our own calculations in space group Pnma."]}, "run_times": {"this_property": ["Our DFT code, r²SCAN single point (36 atoms, 24 k-points): 11 s on 4 vCPUs (Intel Xeon).", "Our DFT code, HSE06 single point with band energies (36 atoms, 24 k-points, bands at 4 k-points): 2.4 min on 16 vCPUs (Intel Xeon).", "Our DFT code, r²SCAN single point with band energies (36 atoms, 72 k-points, bands at 4 k-points): 7 s on 16 vCPUs (AMD EPYC).", "Our DFT code, r²SCAN DFPT Γ-point phonons, permittivity and Born charges with their ground state (36 atoms, 72 k-points, further k-points of its own for the field's response): 1.7 min on 16 vCPUs (AMD EPYC).", "pydefect, finite-size charge corrections, 25 runs: 2 to 4 s each on 4 vCPUs (AMD EPYC), summing to 64 s.", "Our DFT code, r²SCAN single point, 6 runs (108 atoms, 1 k-point): from 22 s to 62 s (spin-polarised) on 4 vCPUs (Intel Xeon), summing to 4.1 min.", "Its runs, timed or not, include those on the perfect crystal, and any on an element, but not those behind its hull of competing phases."]}}